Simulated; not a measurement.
{"formula": "TlScGa2Br6", "space_group": "R3", "property": "relaxed structure and formation energy", "method": {"name": "r²SCAN+rVV10", "program": "our DFT code"}, "notes": ["A learned potential took the relaxation's first steps, and DFT finished it. No distortion of lower symmetry was looked for, except any that an order of spins or orbitals brings, so the crystal may be unstable against one.", "The values with spin–orbit coupling rest on a further run, with no atom moved. All the others leave it out. In our tests on six compounds, our DFT code and VASP differed by 0.01 eV per atom on average in the coupling's effect on the formation energy.", "The hull is built from a list of measured and predicted phases of these elements, in the same method. Most of those were relaxed by a learned potential and then loosely by DFT, which in a few left the potential's cell as it was.", "In our tests the cohesive energies of 22 transition metals missed by 0.4 eV per atom on average, and a compound carries its elements' errors in proportion.", "Without spin–orbit coupling, which lowers free atoms of Tl, Pb, Bi and Po, the cohesive energy is too high.", "A label such as Ga1 counts that element's sites, in the structure's order.", "Our list of phases has no other structure of this formula, so none was compared.", "The gap of a halide in r²SCAN+rVV10 is typically 25 to 35% too narrow, by our tests."], "structure": {"cell": {"a": 7.601, "c": 19.821}, "sites": [["Tl", "3a", 0, 0, 0], ["Sc", "3a", 0, 0, 0.489], ["Ga", "3a", 0, 0, 0.2929], ["Ga", "3a", 0, 0, 0.8095], ["Br", "9b", 0.0201, 0.7309, 0.4056], ["Br", "9b", 0.0157, 0.2957, 0.5621]], "relaxed_in": "r²SCAN+rVV10", "before_relaxation": {"source": "a calculated one from the Alexandria database", "space_group": "R3", "cell": {"a": 7.699, "c": 20.587}, "sites": [["Tl", "3a", 0, 0, 0], ["Sc", "3a", 0, 0, 0.49], ["Ga", "3a", 0, 0, 0.2989], ["Ga", "3a", 0, 0, 0.8088], ["Br", "9b", 0.0125, 0.7298, 0.4077], ["Br", "9b", 0.0153, 0.2968, 0.5594]]}}, "values": {"formation_energy_eV_per_atom": -1.128, "energy_above_hull_meV_per_atom": 122, "cohesive_energy_eV_per_atom": 3.28, "band_gap_eV": 2.27, "gap_is_direct": false, "least_direct_gap_eV": 2.38, "density_g_per_cm3": 4.36, "volume_Å3_per_atom": 33.06, "magnetic_order": "none", "formation_energy_with_spin_orbit_eV_per_atom": -1.108, "band_gap_with_spin_orbit_eV": 2.22, "least_direct_gap_with_spin_orbit_eV": 2.37, "dimensions_of_bonding": 3, "is_polar": true, "nearest_neighbours_Å": {"Sc–Br": 2.63, "Ga–Br": 3.0, "Tl–Br": 3.21}, "neighbours": {"Tl": "6 Br (3 at 3.21 and 3 at 3.36 Å) [TlBr₆ octahedron, angles 85 to 102°]", "Sc": "6 Br (3 at 2.63 and 3 at 2.69 Å) [ScBr₆ octahedron, angles 86 to 94°]", "Ga1": "6 Br at 3.08 Å [GaBr₆ octahedron, angles 73 to 104°]", "Ga2": "6 Br (3 at 3.00 and 3 at 3.14 Å) [GaBr₆ octahedron, angles 73 to 100°]", "Br1": "1 Sc at 2.69 Å, 2 Ga at 3.00 and 3.08 Å and 1 Tl at 3.21 Å", "Br2": "1 Sc at 2.63 Å, 2 Ga at 3.08 and 3.14 Å and 1 Tl at 3.36 Å"}, "shortest_distances_of_other_pairs_Å": {"Tl–Ga": 3.78, "Sc–Ga": 3.89}, "lowest_mixture_of_other_formulas": [{"formula": "TlGaBr3", "space_group": "P2_1/c", "share_of_atoms": 0.5, "formation_energy_eV_per_atom": -0.938, "structure_is_from": "Alexandria"}, {"formula": "ScBr3", "space_group": "R-3", "share_of_atoms": 0.4, "formation_energy_eV_per_atom": -1.954, "structure_is_by_analogy": true}, {"formula": "Ga", "share_of_atoms": 0.1}], "energy_above_that_mixture_meV_per_atom": 122}, "notes_on_the_results": {"notes": ["Through its 6 Br, Tl shares a face with 1 Ga, edges with 3 Ga, and corners with 6 Sc and 3 Ga. Through its 6 Br, Sc shares a face with 1 Ga, edges with 3 Ga, and corners with 6 Tl and 3 Ga. Through its 6 Br, Ga1 shares a face with 1 Sc, edges with 3 Tl, and corners with 3 Sc and 6 Ga (Ga–Br–Ga 117 to 139°). Through its 6 Br, Ga2 shares a face with 1 Tl, edges with 3 Sc, and corners with 3 Tl and 6 Ga (Ga–Br–Ga 117 to 139°).", "The formation energy is relative to hcp Tl, hcp Sc (ferromagnetic in r²SCAN+rVV10, unlike the real metal; the moments lower that metal by about 40 meV per Sc atom), α-Ga and solid Br₂.", "No moments survive from a start with parallel spins.", "The band gap is indirect, from Γ to the zone-boundary point k = (0.5, 0, 0.5). The least direct gap lies at Γ. Here k is in the reciprocal axes of the conventional cell."], "on_the_method": {"known_error": "On compounds with a large volume per atom in our tests, it missed measured formation enthalpies by 0.06 eV per atom and volumes by 1.7% on average. Its competing phases and elements may have used any of our builds. Put on one zero, their energies agreed within 0.13 meV per atom in nine of ten, but about one magnetic run in fifty ended in another state."}}, "run_times": {"relaxation_and_ground_state": ["The learned potential PET-MAD, first guess at the structure, which DFT may not use (10 atoms): 9 s on 4 vCPUs (AMD EPYC).", "Our DFT code, r²SCAN+rVV10 single point, 2 runs (10 atoms): 9 s (25 k-points) and 16 s (3×3×3 k-mesh, spin-polarised) on 4 vCPUs (Intel Xeon).", "Our DFT code, r²SCAN+rVV10 relaxation (10 atoms, 3×3×3 k-mesh, 9 steps): 31 s on 4 vCPUs (Intel Xeon).", "Our DFT code, r²SCAN+rVV10 relaxation (10 atoms, 5×5×5 k-mesh, 2 steps): 8 s on 16 vCPUs (Intel Xeon).", "Our DFT code, r²SCAN+rVV10 single point with band energies (10 atoms, 3×3×3 k-mesh, bands at 51 k-points): 5 s on 16 vCPUs (AMD EPYC).", "Our DFT code, r²SCAN+rVV10 single point with band energies, 3 runs (10 atoms, 3×3×3 k-mesh): from 15 s (bands at 15 k-points) to 24 s (bands at 40 k-points) on 4 vCPUs (Intel Xeon), summing to 62 s.", "Our DFT code, r²SCAN+rVV10+SOC single point with band energies (10 atoms, 25 k-points, bands at 10 k-points): 11 s on 16 vCPUs (Intel Xeon).", "Together these used 15 vCPU-minutes."]}}